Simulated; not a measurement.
{"material": "amorphous SiO₂/largely crystalline HfO₂ with an oxide layer of 75% Al and 25% Ac", "family": "dipole layers between amorphous silica and largely crystalline hafnia", "design": {"dopant": "Ac", "codopant": "Al", "share": 75}, "added_cations_1e14_per_cm2": {"Ac": 1.81, "Al": 5.44}, "method": "Learned potentials made this structure. NEP89 quenched the two films, and PET-MAD relaxed them, and then, with every mass set to 25 u, melted the middle of the stack at 5000 K, held it at 3200 K for 4.5 ps, cooled it to 1400 K in 9 ps and then to 100 K, and relaxed it. r²SCAN at 500 eV (PAW, Γ point, dipole correction) then relaxed it for up to 12 steps, towards 0.12 eV/Å. Atoms tagged 0 stayed where the potentials put them, and those tagged 2 moved as one body. The undoped stacks' and crystalline oxides' values were calculated beforehand in the DFT code, with the same PAW files. A threshold shift is the vacuum step of a blank, which is the same stack with a layer of HfO₂, less this stack's.", "check_against_measurements": "This method missed its check: for six elements, differences between mean shifts were 0.32 V off, where 0.25 was allowed and predicting no change gives 0.44. That supports a large change's direction, and not its size. The other quantities are unchecked. No measured shift was compared for Ac. Measured with Al alone, in other stacks: +40 mV for each 10¹⁴/cm² (Suarez-Segovia et al., IEEE Electron Device Letters), and +0.12 V for 0.56 nm of its oxide (Zheng et al., IEEE Transactions on Electron Devices, 2022).", "limits": "There is no silicon channel, gate metal or fixed charge, and the layer was put at the interface by hand. The potentials have no explicit long-range electrostatics. PET-MAD's energies favour large dipoles more than r²SCAN's do, so it probably exaggerates differences between layers. The slab's free faces can set its gap. The melt's height is fixed by an assumed volume for each oxide, which the added thickness mostly repeats.", "note": "This is one small glass. Its step scatters from glass to glass by 0.6 to 1.2 V, depending on the layer, so only the mean of many is a prediction. A state's shares are as the DFT code divides it among the atoms, and another division would give other shares.", "zero_of_the_shifts": "The blank only adds HfO₂ to HfO₂, which should shift nothing, yet its vacuum step lies 0.26 ± 0.05 V from that of the stack with no layer, for an unknown cause. So the zero of these shifts is unsure by about that much, and those from the blank were mostly more negative than the measured ones. This layer's mean shift is negative from the blank and positive from the stack with no layer, so the calculation doesn't show which way it moves a threshold.", "threshold_shift_of_all_cells_V": {"mean": -0.082, "standard_error": 0.082, "cells": 128, "mean_from_the_stack_with_no_layer": 0.183}, "r2SCAN": {"vacuum_step_hafnia_less_silica_eV": -2.264, "slab_gap_eV": 3.701, "highest_filled_state_shares": {"O": 0.95, "Si": 0.01, "Hf": 0.0, "Al": 0.04, "Ac": 0.0}, "lowest_empty_state_shares": {"O": 0.4, "Si": 0.0, "Hf": 0.6, "Al": 0.0, "Ac": 0.0}, "threshold_shift_V": 0.899, "largest_force_left_eV_per_angstrom": 0.109, "dopants": {"Ac": {"effective_coordination_number": 6.73, "oxygen_bond_angstrom": 2.622, "share_of_its_oxygens_on_Si": 0.56, "share_of_its_oxygens_on_Hf": 0.44}, "Al": {"effective_coordination_number": 3.94, "oxygen_bond_angstrom": 1.77, "share_of_its_oxygens_on_Si": 0.55, "share_of_its_oxygens_on_Hf": 0.4}}, "Si_O_Si_bridges": 40, "oxygens_on_one_Si": 16, "O_O_bonds": 0}, "structure_from_the_learned_potentials": {"cell_angstrom": [10.5, 10.5, 29.0], "elements": "O O O O O Si Si O Si Si Si Si O O O O O O Si O O O Si O Si Si O Si Si O O O O O O Si O O O O Si O O O O Si Si Si O O O Si Si Si O O O O O O O Si O O O Si O O Si Si O O Hf O O O Hf Hf O O O O Hf O O Hf O O Hf O Hf O O O Hf O O O O O Hf Hf O O O O O O O Hf O O O O O O O Hf Hf Hf Hf O O O O O Hf O O Hf Hf O O Hf Hf O O Hf Hf O Hf Hf O O Al Ac O Al Al O O Al O O O O Ac O O O Al O Al O", "tags": "00011101110100101100001110110011101000110001010010101100001001111000111112211211212111211122221112222112222221121112112221112222221211211211122111111111111111111111", "positions_angstrom": [[0.65, 7.372, 8.743], [7.923, 1.244, 8.972], [8.606, 9.774, 5.958], [3.526, 0.937, 16.756], [2.306, 0.277, 14.488], [7.533, 7.106, 10.11], [7.054, 9.508, 6.401], [6.362, 8.056, 10.653], [8.084, 2.826, 9.344], [6.331, 4.605, 10.939], [3.577, 5.791, 7.333], [4.931, 0.098, 16.473], [9.646, 9.429, 8.266], [1.666, 3.479, 5.406], [8.991, 7.788, 10.269], [0.365, 2.667, 7.505], [9.481, 2.303, 13.303], [3.055, 6.871, 11.09], [6.63, 6.561, 7.136], [2.725, 1.775, 7.028], [2.504, 6.864, 6.734], [7.392, 6.573, 8.581], [9.734, 8.617, 16.516], [0.466, 1.223, 11.381], [5.176, 2.907, 13.049], [6.426, 0.661, 8.709], [5.432, 0.432, 9.973], [9.459, 1.763, 11.723], [10.016, 9.482, 6.698], [9.395, 3.806, 5.634], [9.201, 2.893, 10.531], [7.489, 5.725, 10.99], [4.523, 2.01, 11.866], [0.58, 0.2, 6.515], [6.337, 0.911, 16.634], [1.262, 1.297, 7.518], [8.175, 3.65, 7.947], [7.003, 2.709, 5.707], [6.697, 3.35, 10.002], [4.959, 5.21, 10.339], [0.353, 3.848, 6.358], [1.536, 0.612, 8.946], [5.041, 6.431, 7.425], [2.881, 0.176, 11.023], [3.737, 4.37, 6.588], [3.252, 7.122, 12.695], [5.783, 1.675, 6.017], [3.136, 2.977, 6.023], [8.277, 0.691, 11.857], [4.432, 2.27, 5.29], [0.818, 9.211, 16.589], [7.929, 3.869, 6.36], [3.365, 5.456, 10.334], [1.352, 0.213, 10.497], [6.676, 9.743, 7.974], [6.801, 7.912, 6.232], [5.627, 1.62, 7.651], [6.175, 0.134, 5.575], [5.917, 2.054, 14.126], [0.434, 5.36, 6.975], [0.163, 8.031, 6.281], [10.206, 8.471, 9.466], [0.623, 9.272, 10.527], [6.136, 4.069, 12.449], [4.849, 9.921, 12.395], [0.928, 6.899, 7.187], [2.892, 5.455, 8.765], [7.207, 5.324, 6.25], [4.437, 0.531, 11.224], [2.579, 4.32, 12.998], [2.691, 4.344, 11.359], [2.571, 5.876, 13.528], [10.345, 2.435, 17.616], [1.548, 0.122, 21.698], [10.292, 8.227, 23.708], [6.935, 3.929, 16.495], [6.906, 7.858, 18.149], [3.295, 1.538, 22.181], [5.173, 6.646, 18.111], [1.681, 6.858, 18.192], [6.797, 0.169, 23.652], [4.86, 7.091, 13.055], [10.293, 6.787, 22.184], [1.461, 1.098, 17.949], [3.216, 1.281, 20.046], [8.363, 5.209, 19.63], [5.044, 7.902, 21.894], [3.147, 7.438, 16.271], [1.411, 10.455, 19.682], [6.837, 9.332, 19.549], [5.045, 9.375, 23.283], [8.556, 5.373, 21.698], [3.295, 0.169, 23.654], [8.542, 7.899, 21.896], [3.182, 2.598, 18.393], [5.093, 1.899, 18.575], [1.306, 3.732, 18.31], [6.791, 8.228, 23.71], [5.044, 2.653, 21.89], [6.796, 5.418, 23.653], [5.045, 4.124, 23.281], [1.625, 5.325, 19.564], [7.118, 8.661, 13.385], [10.298, 5.418, 23.658], [3.295, 5.42, 23.656], [3.296, 8.229, 23.708], [8.556, 0.122, 21.698], [1.547, 5.372, 21.698], [10.297, 0.167, 23.656], [8.565, 5.073, 16.298], [8.921, 3.776, 18.272], [8.545, 2.65, 21.896], [3.369, 6.542, 20.003], [3.132, 9.32, 19.502], [3.284, 3.976, 19.944], [1.544, 7.9, 21.897], [6.822, 6.561, 20.037], [3.53, 7.795, 18.317], [3.293, 6.789, 22.183], [6.792, 6.789, 22.184], [1.545, 9.374, 23.283], [6.53, 7.733, 16.164], [8.73, 8.93, 17.76], [10.214, 7.023, 16.273], [5.05, 0.126, 21.698], [10.297, 2.977, 23.705], [8.545, 9.373, 23.283], [6.793, 2.979, 23.707], [1.548, 2.65, 21.894], [1.547, 4.123, 23.283], [8.687, 10.42, 19.528], [3.297, 2.978, 23.707], [8.169, 6.266, 17.899], [4.956, 5.074, 19.513], [6.794, 1.54, 22.182], [10.258, 5.936, 20.001], [10.289, 1.392, 19.999], [8.548, 4.124, 23.282], [5.15, 0.16, 19.605], [6.957, 1.268, 20.004], [6.98, 2.461, 17.975], [10.296, 1.537, 22.181], [5.046, 5.374, 21.697], [4.204, 4.251, 17.612], [7.618, 7.77, 14.766], [5.023, 5.657, 15.62], [0.376, 1.533, 15.782], [5.85, 8.36, 12.265], [3.553, 9.811, 13.864], [4.86, 9.84, 15.065], [9.999, 3.767, 15.859], [1.42, 7.411, 16.527], [8.912, 8.978, 15.184], [8.682, 1.23, 17.881], [7.831, 6.024, 14.752], [2.65, 8.463, 13.251], [7.621, 0.512, 14.101], [1.384, 3.524, 13.617], [3.967, 3.798, 13.735], [4.972, 9.463, 17.759], [1.785, 0.455, 16.11], [6.639, 3.985, 19.43], [0.15, 2.766, 14.506], [10.354, 9.304, 19.737]]}, "structure_after_r2SCAN": {"cell_angstrom": [10.5, 10.5, 29.0], "elements": "O O O O O Si Si O Si Si Si Si O O O O O O Si O O O Si O Si Si O Si Si O O O O O O Si O O O O Si O O O O Si Si Si O O O Si Si Si O O O O O O O Si O O O Si O O Si Si O O Hf O O O Hf Hf O O O O Hf O O Hf O O Hf O Hf O O O Hf O O O O O Hf Hf O O O O O O O Hf O O O O O O O Hf Hf Hf Hf O O O O O Hf O O Hf Hf O O Hf Hf O O Hf Hf O Hf Hf O O Al Ac O Al Al O O Al O O O O Ac O O O Al O Al O", "tags": "00011101110100101100001110110011101000110001010010101100001001111000111112211211212111211122221112222112222221121112112221112222221211211211122111111111111111111111", "positions_angstrom": [[0.65, 7.372, 8.743], [7.923, 1.244, 8.972], [8.606, 9.774, 5.958], [3.807, 1.024, 16.615], [2.595, 0.448, 14.341], [7.558, 7.121, 10.09], [7.054, 9.508, 6.401], [6.38, 8.093, 10.559], [8.109, 2.822, 9.335], [6.357, 4.65, 10.926], [3.577, 5.791, 7.333], [5.199, 0.189, 16.307], [9.646, 9.429, 8.266], [1.666, 3.479, 5.406], [9.016, 7.786, 10.269], [0.365, 2.667, 7.505], [9.52, 2.338, 13.218], [3.1, 6.926, 11.066], [6.63, 6.561, 7.136], [2.725, 1.775, 7.028], [2.504, 6.864, 6.734], [7.392, 6.573, 8.581], [10.026, 8.676, 16.285], [0.572, 1.269, 11.379], [5.184, 2.91, 13.01], [6.426, 0.661, 8.709], [5.447, 0.441, 9.962], [9.544, 1.788, 11.643], [10.016, 9.482, 6.698], [9.395, 3.806, 5.634], [9.29, 2.905, 10.449], [7.515, 5.767, 11.011], [4.526, 2.026, 11.822], [0.58, 0.2, 6.515], [6.604, 0.996, 16.486], [1.262, 1.297, 7.518], [8.175, 3.65, 7.947], [7.003, 2.709, 5.707], [6.756, 3.361, 10.052], [5.018, 5.274, 10.274], [0.353, 3.848, 6.358], [1.536, 0.612, 8.946], [5.041, 6.431, 7.425], [2.923, 0.12, 10.996], [3.737, 4.37, 6.588], [3.328, 7.176, 12.665], [5.783, 1.675, 6.017], [3.136, 2.977, 6.023], [8.406, 0.678, 11.719], [4.432, 2.27, 5.29], [1.111, 9.266, 16.375], [7.929, 3.869, 6.36], [3.423, 5.512, 10.305], [1.39, 0.208, 10.492], [6.676, 9.743, 7.974], [6.801, 7.912, 6.232], [5.627, 1.62, 7.651], [6.175, 0.134, 5.575], [6.001, 2.087, 14.052], [0.434, 5.36, 6.975], [0.163, 8.031, 6.281], [10.219, 8.48, 9.465], [0.626, 9.287, 10.533], [6.082, 4.149, 12.44], [4.946, 9.938, 12.333], [0.928, 6.899, 7.187], [2.892, 5.455, 8.765], [7.207, 5.324, 6.25], [4.454, 0.543, 11.196], [2.651, 4.37, 12.95], [2.787, 4.39, 11.324], [2.685, 5.916, 13.505], [10.613, 2.502, 17.45], [1.852, 0.198, 21.48], [10.596, 8.303, 23.49], [7.233, 4.042, 16.338], [7.202, 7.934, 17.924], [3.599, 1.614, 21.964], [5.464, 6.729, 17.892], [1.999, 6.868, 17.928], [7.1, 0.244, 23.435], [4.947, 7.148, 12.978], [10.597, 6.863, 21.967], [1.729, 1.168, 17.743], [3.497, 1.36, 19.837], [8.663, 5.315, 19.417], [5.348, 7.977, 21.676], [3.451, 7.573, 16.062], [1.707, 10.522, 19.464], [7.135, 9.429, 19.325], [5.348, 9.451, 23.065], [8.859, 5.449, 21.481], [3.598, 0.245, 23.436], [8.845, 7.975, 21.679], [3.471, 2.683, 18.191], [5.388, 2.018, 18.429], [1.6, 3.802, 18.11], [7.094, 8.303, 23.493], [5.348, 2.729, 21.673], [7.1, 5.494, 23.436], [5.348, 4.2, 23.064], [1.922, 5.4, 19.342], [7.281, 8.646, 13.218], [10.601, 5.494, 23.44], [3.598, 5.496, 23.438], [3.599, 8.305, 23.491], [8.859, 0.197, 21.481], [1.851, 5.448, 21.481], [10.6, 0.243, 23.438], [8.869, 5.171, 16.101], [9.224, 3.859, 18.13], [8.849, 2.726, 21.678], [3.659, 6.631, 19.791], [3.4, 9.393, 19.274], [3.583, 4.059, 19.756], [1.848, 7.976, 21.68], [7.121, 6.665, 19.832], [3.824, 7.87, 18.088], [3.597, 6.865, 21.966], [7.096, 6.864, 21.967], [1.849, 9.45, 23.066], [6.86, 7.775, 15.958], [9.026, 9.021, 17.525], [10.51, 7.076, 16.081], [5.353, 0.202, 21.48], [10.6, 3.053, 23.488], [8.849, 9.449, 23.066], [7.097, 3.055, 23.489], [1.851, 2.726, 21.676], [1.851, 4.199, 23.065], [8.975, 10.492, 19.311], [3.601, 3.054, 23.49], [8.483, 6.364, 17.703], [5.241, 5.158, 19.293], [7.098, 1.616, 21.965], [10.57, 6.041, 19.799], [10.59, 1.47, 19.794], [8.852, 4.2, 23.065], [5.455, 0.256, 19.39], [7.256, 1.353, 19.811], [7.264, 2.569, 17.788], [10.6, 1.613, 21.964], [5.35, 5.45, 21.479], [4.491, 4.332, 17.427], [7.925, 7.787, 14.542], [5.319, 5.694, 15.39], [0.562, 1.538, 15.62], [5.946, 8.397, 12.18], [3.746, 9.839, 13.796], [5.116, 9.893, 14.926], [10.237, 3.794, 15.727], [1.725, 7.474, 16.277], [9.208, 8.993, 14.94], [8.949, 1.319, 17.701], [8.151, 6.053, 14.528], [2.747, 8.507, 13.28], [7.723, 0.504, 13.964], [1.404, 3.6, 13.468], [3.976, 3.769, 13.735], [5.265, 9.54, 17.573], [2.018, 0.534, 15.945], [6.935, 4.094, 19.242], [0.254, 2.755, 14.361], [10.642, 9.384, 19.523]]}, "run_times": ["melt and quench of 2 cells with the learned potential PET-MAD, 64 runs (164 atoms): 2,962 to 7,570 s each on 4 vCPUs (AMD EPYC).", "r²SCAN relaxation, 128 runs (164 atoms): 256 to 1,338 s each on 16 vCPUs (AMD EPYC, Intel Xeon).", "HSE06 single point, 4 runs (164 atoms): 573 to 1,251 s each on 16 vCPUs (AMD EPYC, Intel Xeon)."]}